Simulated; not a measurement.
{"formula": "CaPd", "space_group": "Pm-3m", "property": "plasma frequency and Fermi velocity", "method": {"name": "r²SCAN", "program": "The DFT code and BoltzTraP2 26.3.1", "known_error": "In our tests on 28 metals, its plasma frequencies missed the measured ones by 13% in the median and were mostly too high, most of all in the magnets Fe and FeSn, at 1.7 and 2.6 times the measured."}, "notes": ["BoltzTraP2 interpolated the bands from 1015 irreducible k-points. The sums over the Fermi surface are at 300 K, without spin–orbit coupling. The plasma frequency is Drude's, unscreened. All electrons are taken to have one mean free path λ, which isn't calculated. Correlations that make electrons heavier are left out.", "The remaining notes are on the crystal's structure and ground state.", "A real form can lie above another if it is made at high pressure or temperature. DFT can also misrank two forms, as r²SCAN puts rutile above anatase, and hcp Co above bcc."], "structure": {"cell": {"a": 3.504}, "sites": [["Ca", "1a", 0, 0, 0], ["Pd", "1b", 0.5, 0.5, 0.5]], "relaxed_in": "r²SCAN", "starting_structure": "a calculated one from the Materials Project"}, "values": {"plasma_frequency_eV": 4.85, "rms_fermi_velocity_1e5_m_per_s": 7.68, "resistivity_times_mean_free_path_1e-16_ohm_m2": 17.1}, "ground_state": {"method": "r²SCAN", "program": "dft", "energy_above_hull_meV_per_atom": 11, "magnetic_order": "none"}, "notes_on_the_results": {"notes": ["The remaining notes are on the crystal's structure and ground state.", "The crystal lies 11 meV per atom above another structure of this formula, one built by analogy with a form of EuPd, in space group Cmcm."]}, "run_times": {"this_property": ["r²SCAN single point with band energies, 7 runs (2 atoms, 11×11×11 k-mesh): from 2 s (bands at 84 k-points) to 9 s (bands at 1,015 k-points) on 4 vCPUs (AMD EPYC), summing to 31 s.", "BoltzTraP2, band interpolation and Boltzmann transport, 4 runs (2 atoms): from 6 s (2 bands, 84 irreducible k-points) to 17 s (3 bands, 1,015 irreducible k-points) on 4 vCPUs (AMD EPYC), summing to 37 s.", "Together these used 4.5 vCPU-minutes."]}}